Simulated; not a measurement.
{"formula": "BaAg4In6", "space_group": "P-6m2", "property": "relaxed structure and formation energy", "method": {"name": "r²SCAN", "program": "dft", "known_error": "On alloys and other crystals with few anions or none in our tests, it missed measured formation enthalpies by 0.05 eV per atom and volumes by 1.5% on average. Its competing phases and elements may have used any of our builds. Put on one zero, their energies agreed within 0.13 meV per atom in nine of ten, but about one magnetic run in fifty ended in another state."}, "notes": ["A learned potential took the relaxation's first steps, and DFT finished it. No distortion of lower symmetry was looked for, except any that an order of spins or orbitals brings, so the crystal may be unstable against one.", "The hull is built from a list of measured and predicted phases of these elements, in the same method. Most of those were relaxed by a learned potential and then loosely by DFT, which in a few left the potential's cell as it was.", "In our tests the cohesive energies of 22 transition metals missed by 0.4 eV per atom on average, and a compound carries its elements' errors in proportion.", "The states at the Fermi level are averaged over about 0.1 eV.", "A label such as Ag1 counts that element's sites, in the structure's order.", "The formation energy is relative to bcc Ba, fcc Ag and tetragonal In.", "Our list of phases has no other structure of this formula, so none was compared."], "structure": {"cell": {"a": 8.06, "c": 4.681}, "sites": [["Ba", "1a", 0, 0, 0], ["Ag", "1c", "1/3", "2/3", 0], ["Ag", "3k", 0.7899, 0.2101, 0.5], ["In", "3j", 0.5362, 0.4638, 0], ["In", "3k", 0.2006, 0.7994, 0.5]], "relaxed_in": "r²SCAN", "before_relaxation": {"source": "a calculated one from the Alexandria database", "space_group": "P-6m2", "cell": {"a": 8.191, "c": 4.682}, "sites": [["Ba", "1a", 0, 0, 0], ["Ag", "1c", "1/3", "2/3", 0], ["Ag", "3k", 0.7908, 0.2092, 0.5], ["In", "3j", 0.5355, 0.4645, 0], ["In", "3k", 0.2004, 0.7996, 0.5]]}}, "values": {"formation_energy_eV_per_atom": -0.245, "energy_above_hull_meV_per_atom": 21, "cohesive_energy_eV_per_atom": 2.78, "band_gap_eV": 0.0, "states_at_fermi_level_per_eV_per_atom": 0.35, "unenhanced_sommerfeld_coefficient_mJ_per_K2_per_mol_of_atoms": 0.83, "density_g_per_cm3": 7.93, "volume_Å3_per_atom": 23.94, "magnetic_order": "none", "dimensions_of_bonding": 3, "is_polar": false, "nearest_neighbours_Å": {"Ag–In": 2.83, "Ba–In": 3.65}, "neighbours": {"Ba": "12 In (6 at 3.65 and 6 at 4.06 Å) and 6 Ag at 3.75 Å", "Ag1": "9 In (3 at 2.83 and 6 at 2.99 Å)", "Ag2": "6 In (2 at 2.87 and 4 at 2.94 Å), 2 Ag at 2.98 Å and 2 Ba at 3.75 Å", "In1": "5 Ag (1 at 2.83 and 4 at 2.94 Å), 6 In (2 at 3.15 and 4 at 3.42 Å) and 2 Ba at 4.06 Å", "In2": "4 Ag (2 at 2.87 and 2 at 2.99 Å), 6 In (2 at 3.21 and 4 at 3.42 Å) and 2 Ba at 3.65 Å"}, "lowest_mixture_of_other_formulas": [{"formula": "Ag3In", "space_group": "Pmmn", "share_of_atoms": 0.436, "formation_energy_eV_per_atom": -0.054, "structure_is_by_analogy": true}, {"formula": "BaAgIn6", "space_group": "P4/mmm", "share_of_atoms": 0.291, "formation_energy_eV_per_atom": -0.352, "structure_is_from": "Alexandria"}, {"formula": "BaIn4", "space_group": "I4/mmm", "share_of_atoms": 0.273, "formation_energy_eV_per_atom": -0.513, "structure_is_from": "the Materials Project"}], "energy_above_that_mixture_meV_per_atom": 21}, "notes_on_the_results": {"notes": ["The relaxed crystal is itself among the listed phases, one from Alexandria.", "No lower state came from starting with parallel spins."]}, "run_times": {"relaxation_and_ground_state": ["The learned potential PET-MAD, first guess at the structure, which DFT may not use (11 atoms): 24 s on 4 vCPUs (Intel Xeon).", "r²SCAN single point, 5 runs (11 atoms): from 11 s (200 k-points, light settings) to 21 s (396 k-points) on 4 vCPUs (AMD EPYC), summing to 86 s.", "r²SCAN relaxation, 2 runs (11 atoms): 15 s (200 k-points, 5 steps) and 15 s (396 k-points, 4 steps) on 16 vCPUs.", "r²SCAN single point with band energies (11 atoms, 225 k-points, bands at 88 k-points): 17 s on 16 vCPUs (AMD EPYC).", "Together these used 20 vCPU-minutes."]}}